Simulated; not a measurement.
{"material": "amorphous SiO₂/largely crystalline HfO₂ with an oxide layer of 50% Gd and 50% Zr", "family": "dipole layers between amorphous silica and largely crystalline hafnia", "design": {"dopant": "Gd", "codopant": "Zr", "share": 50}, "added_cations_1e14_per_cm2": {"Gd": 3.63, "Zr": 3.63}, "method": "Learned potentials made this structure. NEP89 quenched the two films, and PET-MAD relaxed them, and then, with every mass set to 25 u, melted the middle of the stack at 5000 K, held it at 3200 K for 4.5 ps, cooled it to 1400 K in 9 ps and then to 100 K, and relaxed it. r²SCAN in VASP at 420 eV (PAW, Γ point, dipole correction) then relaxed it for up to 12 steps, towards 0.12 eV/Å. Atoms tagged 0 stayed where the potentials put them, and those tagged 2 moved as one body. A threshold shift is the vacuum step of a blank, which is the same stack with a layer of HfO₂, less this stack's. The learned potential is poor for open 4f shells, so it melted Y in place of Gd, and only the DFT relaxation tells the two apart. There Gd is trivalent, with its 4f electrons held in the core, so their levels are left out of the gap. Our DFT code has no PAW file of Eu, Gd or Yb with 4f in the core, so VASP calculated these cells. The undoped ones are our DFT code's.", "check_against_measurements": "This method missed its check: for six elements, differences between mean shifts were 0.32 V off, where 0.25 was allowed and predicting no change gives 0.44. That supports a large change's direction, and not its size. The other quantities are unchecked. Measured with Gd alone, in other stacks: about −0.35 V from a cap of unknown dose, though +0.11 V without the gate's silicon overlayer (Caraveo-Frescas et al., Applied Physics Letters, 2012). No measured shift was compared for Zr.", "limits": "There is no silicon channel, gate metal or fixed charge, and the layer was put at the interface by hand. The potentials have no explicit long-range electrostatics. PET-MAD's energies favour large dipoles more than r²SCAN's do, so it probably exaggerates differences between layers. The slab's free faces can set its gap. The melt's height is fixed by an assumed volume for each oxide, which the added thickness mostly repeats.", "note": "This is one small glass. Its step scatters from glass to glass by 0.6 to 1.2 V, depending on the layer, so only the mean of many is a prediction. A state's shares are of its weight inside VASP's PAW spheres, and another division would give other shares.", "zero_of_the_shifts": "The blank only adds HfO₂ to HfO₂, which should shift nothing, yet its vacuum step lies 0.26 ± 0.05 V from that of the stack with no layer, for an unknown cause. So the zero of these shifts is unsure by about that much, and those from the blank were mostly more negative than the measured ones. This layer's mean shift is negative from the blank and positive from the stack with no layer, so the calculation doesn't show which way it moves a threshold.", "threshold_shift_of_all_cells_V": {"mean": -0.202, "standard_error": 0.063, "cells": 128, "mean_from_the_stack_with_no_layer": 0.063}, "r2SCAN": {"vacuum_step_hafnia_less_silica_eV": -0.923, "slab_gap_eV": 3.925, "highest_filled_state_shares": {"O": 0.94, "Si": 0.0, "Hf": 0.05, "Gd": 0.01, "Zr": 0.01}, "lowest_empty_state_shares": {"O": 0.14, "Si": 0.01, "Hf": 0.0, "Gd": 0.0, "Zr": 0.84}, "threshold_shift_V": -0.505, "largest_force_left_eV_per_angstrom": 0.173, "dopants": {"Gd": {"effective_coordination_number": 5.27, "oxygen_bond_angstrom": 2.268, "share_of_its_oxygens_on_Si": 0.32, "share_of_its_oxygens_on_Hf": 0.74}, "Zr": {"effective_coordination_number": 4.64, "oxygen_bond_angstrom": 2.04, "share_of_its_oxygens_on_Si": 0.5, "share_of_its_oxygens_on_Hf": 0.45}}, "Si_O_Si_bridges": 40, "oxygens_on_one_Si": 16, "O_O_bonds": 0}, "structure_from_the_learned_potentials": {"cell_angstrom": [10.5, 10.5, 29.0], "elements": "O Si Si Si O O O Si O O O Si Si O Si O Si Si Si O Si O O Si O O O Si Si O O O O O Si O O Si O O Si O O O O Si O O Si O O O O Si O Si O O O Si Si O O Si O O O O O O O O O O O O O O O Hf O O O Hf O O O Hf O O Hf O Hf O O O O Hf O O O Hf O O Hf O O Hf Hf Hf O O O Hf O Hf O O O O O Hf Hf Hf Hf O O O Hf Hf O O Hf O O O Hf Hf Hf O Hf O O O O O O Gd O O Gd O O O O O Zr O Zr Gd O Gd Zr Zr O O", "tags": "0011110000011011100100011010011000111010011111001101010011111000110111101221211111121212122121112112222112212112212122121212211112221222112122211111111111111111111111", "positions_angstrom": [[3.377, 3.662, 5.744], [4.443, 4.417, 6.728], [7.185, 6.552, 8.9], [4.096, 4.193, 15.319], [0.537, 6.075, 11.673], [1.286, 5.92, 16.516], [4.053, 10.207, 8.193], [3.452, 9.07, 7.19], [10.32, 10.194, 5.558], [0.429, 7.787, 6.841], [9.6, 4.135, 7.056], [3.087, 7.593, 12.931], [4.82, 0.395, 9.451], [0.727, 4.237, 5.1], [4.598, 5.045, 12.348], [4.209, 1.872, 9.64], [0.643, 7.64, 11.222], [1.226, 7.245, 8.19], [0.24, 4.218, 8.174], [3.385, 4.096, 18.326], [5.361, 7.169, 6.672], [0.87, 9.965, 8.013], [9.397, 2.346, 5.067], [8.221, 8.401, 10.963], [0.546, 1.44, 9.9], [4.699, 8.564, 6.286], [7.804, 2.038, 10.631], [9.644, 3.925, 5.469], [10.428, 0.563, 8.688], [2.479, 7.179, 14.33], [9.016, 10.496, 9.239], [4.219, 6.012, 6.605], [7.773, 5.666, 7.7], [6.551, 6.678, 5.68], [1.116, 2.424, 11.091], [4.562, 4.139, 10.983], [9.822, 3.962, 9.455], [0.819, 9.331, 6.513], [2.043, 0.373, 15.815], [2.749, 7.837, 8.028], [1.814, 3.294, 5.947], [8.141, 7.737, 9.478], [1.527, 1.559, 12.34], [4.001, 4.404, 13.697], [6.179, 5.277, 12.729], [0.231, 7.145, 16.866], [6.019, 4.172, 6.336], [0.948, 5.666, 8.286], [7.686, 0.546, 9.979], [6.403, 0.509, 9.012], [9.992, 1.498, 7.434], [7.236, 7.475, 11.836], [1.41, 1.772, 5.537], [3.755, 3.396, 9.759], [2.364, 9.515, 6.062], [7.235, 5.285, 6.19], [3.765, 6.394, 12.042], [2.192, 3.399, 10.307], [0.756, 7.786, 9.631], [10.38, 4.942, 12.611], [7.412, 6.298, 12.936], [4.112, 3.984, 8.253], [5.928, 7.349, 8.2], [10.37, 1.303, 5.853], [7.116, 5.343, 10.02], [10.399, 3.489, 11.778], [1.483, 3.366, 7.545], [4.785, 10.229, 10.911], [4.323, 8.595, 13.291], [8.69, 5.212, 12.445], [1.915, 8.282, 11.986], [8.346, 4.826, 5.074], [8.765, 3.846, 19.58], [3.387, 5.249, 22.116], [10.386, 10.498, 22.112], [8.564, 1.381, 20.235], [6.886, 7.776, 21.925], [5.141, 6.589, 20.216], [2.679, 3.361, 15.651], [3.379, 8.04, 19.811], [6.908, 1.482, 18.148], [1.705, 1.341, 20.18], [6.822, 9.386, 18.369], [10.387, 3.775, 23.501], [5.082, 9.121, 20.121], [8.635, 2.482, 23.872], [5.154, 3.877, 20.053], [1.636, 1.112, 22.395], [3.498, 1.394, 18.085], [5.136, 7.734, 23.881], [3.387, 3.774, 23.498], [4.344, 0.965, 13.876], [5.138, 1.111, 22.395], [10.347, 6.489, 18.386], [1.645, 6.546, 20.305], [9.904, 9.461, 14.066], [3.385, 2.523, 21.912], [6.859, 7.93, 19.779], [5.15, 1.348, 20.184], [1.64, 4.922, 23.932], [3.386, 10.496, 22.109], [8.637, 6.367, 22.412], [1.636, 2.481, 23.866], [0.362, 4.872, 14.084], [1.732, 5.18, 18.698], [8.637, 10.178, 23.929], [10.387, 5.251, 22.12], [5.077, 5.291, 18.538], [10.386, 9.031, 23.508], [0.332, 3.883, 15.861], [6.751, 6.639, 18.208], [5.137, 2.48, 23.867], [10.379, 2.527, 21.914], [8.41, 8.875, 15.016], [5.137, 4.92, 23.931], [10.421, 7.845, 19.942], [10.378, 7.778, 21.926], [8.634, 7.735, 23.887], [9.311, 7.53, 16.295], [6.885, 2.524, 21.913], [6.698, 4.115, 18.106], [8.636, 1.114, 22.398], [6.905, 2.8, 19.741], [5.139, 6.363, 22.409], [6.888, 3.774, 23.5], [8.942, 9.103, 19.621], [3.649, 9.167, 18.017], [1.629, 3.852, 20.197], [5.145, 0.017, 18.54], [3.387, 9.03, 23.504], [6.889, 5.25, 22.117], [1.638, 10.177, 23.926], [10.493, 2.575, 19.699], [5.136, 10.176, 23.927], [1.634, 7.735, 23.879], [8.638, 4.922, 23.933], [8.49, 0.168, 18.455], [3.389, 2.654, 19.788], [6.887, 9.029, 23.507], [8.434, 10.4, 16.43], [1.637, 6.364, 22.409], [6.888, 10.496, 22.112], [3.384, 7.774, 21.924], [8.558, 6.636, 20.259], [1.186, 8.423, 17.054], [4.417, 5.516, 16.215], [6.979, 10.225, 14.136], [0.674, 0.658, 14.136], [9.081, 4.652, 16.484], [10.298, 1.066, 18.292], [6.948, 1.384, 15.745], [10.152, 2.232, 15.116], [7.541, 9.892, 11.151], [7.656, 7.054, 14.291], [3.325, 6.604, 18.363], [0.564, 3.648, 17.953], [8.374, 5.312, 18.175], [5.262, 0.292, 16.431], [5.349, 10.168, 12.86], [3.162, 7.473, 16.296], [9.726, 8.376, 11.536], [1.704, 10.479, 18.065], [8.346, 3.937, 10.673], [3.717, 1.436, 15.77], [1.55, 9.04, 19.78], [5.217, 3.008, 15.622]]}, "structure_after_r2SCAN": {"cell_angstrom": [10.5, 10.5, 29.0], "elements": "O Si Si Si O O O Si O O O Si Si O Si O Si Si Si O Si O O Si O O O Si Si O O O O O Si O O Si O O Si O O O O Si O O Si O O O O Si O Si O O O Si Si O O Si O O O O O O O O O O O O O O O Hf O O O Hf O O O Hf O O Hf O Hf O O O O Hf O O O Hf O O Hf O O Hf Hf Hf O O O Hf O Hf O O O O O Hf Hf Hf Hf O O O Hf Hf O O Hf O O O Hf Hf Hf O Hf O O O O O O Gd O O Gd O O O O O Zr O Zr Gd O Gd Zr Zr O O", "tags": "0011110000011011100100011010011000111010011111001101010011111000110111101221211111121212122121112112222112212112212122121212211112221222112122211111111111111111111111", "positions_angstrom": [[3.377, 3.662, 5.744], [4.443, 4.417, 6.728], [7.177, 6.541, 8.902], [4.266, 3.692, 15.235], [0.508, 6.012, 11.738], [1.52, 5.349, 16.448], [4.053, 10.207, 8.193], [3.452, 9.07, 7.19], [10.32, 10.194, 5.558], [0.429, 7.787, 6.841], [9.6, 4.135, 7.056], [3.139, 7.346, 12.914], [4.836, 0.335, 9.464], [0.727, 4.237, 5.1], [4.621, 4.814, 12.315], [4.179, 1.792, 9.609], [0.676, 7.56, 11.252], [1.226, 7.245, 8.19], [0.24, 4.218, 8.174], [3.593, 3.476, 18.254], [5.361, 7.169, 6.672], [0.87, 9.965, 8.013], [9.397, 2.346, 5.067], [8.265, 8.352, 10.98], [0.551, 1.432, 9.883], [4.699, 8.564, 6.286], [7.817, 1.984, 10.655], [9.644, 3.925, 5.469], [10.428, 0.563, 8.688], [2.543, 6.952, 14.326], [9.028, 10.472, 9.239], [4.219, 6.012, 6.605], [7.773, 5.666, 7.7], [6.551, 6.678, 5.68], [1.15, 2.379, 11.08], [4.654, 3.959, 10.932], [9.808, 3.962, 9.444], [0.819, 9.331, 6.513], [2.242, -0.12, 15.784], [2.749, 7.837, 8.028], [1.814, 3.294, 5.947], [8.138, 7.717, 9.491], [1.61, 1.492, 12.289], [4.143, 4.044, 13.64], [6.181, 5.176, 12.646], [0.457, 6.594, 16.738], [6.019, 4.172, 6.336], [0.948, 5.666, 8.286], [7.696, 0.503, 9.982], [6.415, 0.478, 9.014], [9.992, 1.498, 7.434], [7.317, 7.43, 11.907], [1.41, 1.772, 5.537], [3.76, 3.321, 9.724], [2.364, 9.515, 6.062], [7.235, 5.285, 6.19], [3.654, 6.071, 12.015], [2.208, 3.376, 10.29], [0.809, 7.738, 9.664], [10.394, 4.812, 12.628], [7.411, 6.163, 12.931], [4.112, 3.984, 8.253], [5.928, 7.349, 8.2], [10.37, 1.303, 5.853], [7.116, 5.338, 10.02], [10.413, 3.412, 11.728], [1.483, 3.366, 7.545], [4.834, 10.114, 10.895], [4.493, 8.216, 13.173], [8.699, 5.101, 12.452], [1.986, 8.139, 12.017], [8.346, 4.826, 5.074], [8.957, 3.158, 19.557], [3.588, 4.552, 22.027], [10.587, 9.801, 22.024], [8.748, 0.7, 20.187], [7.087, 7.079, 21.837], [5.352, 5.924, 20.148], [2.849, 2.864, 15.556], [3.61, 7.403, 19.758], [7.12, 0.854, 18.128], [1.906, 0.692, 20.108], [7.036, 8.755, 18.3], [10.588, 3.078, 23.413], [5.312, 8.459, 20.042], [8.836, 1.784, 23.784], [5.342, 3.224, 19.985], [1.838, 0.414, 22.307], [3.717, 0.804, 18.048], [5.337, 7.036, 23.792], [3.588, 3.076, 23.41], [4.422, 0.511, 13.842], [5.339, 0.413, 22.307], [10.493, 5.951, 18.234], [1.798, 5.852, 20.21], [10.072, 9.13, 13.964], [3.586, 1.825, 21.823], [7.078, 7.288, 19.71], [5.356, 0.684, 20.123], [1.842, 4.224, 23.844], [3.588, 9.798, 22.021], [8.838, 5.67, 22.324], [1.837, 1.784, 23.777], [0.383, 4.581, 14.084], [1.943, 4.557, 18.588], [8.838, 9.481, 23.841], [10.588, 4.554, 22.031], [5.285, 4.649, 18.479], [10.587, 8.333, 23.419], [0.46, 3.417, 15.767], [6.97, 6.0, 18.163], [5.338, 1.783, 23.779], [10.58, 1.829, 21.826], [8.635, 8.496, 14.968], [5.338, 4.223, 23.842], [10.652, 7.198, 19.862], [10.579, 7.08, 21.838], [8.835, 7.038, 23.799], [9.638, 7.063, 16.014], [7.086, 1.827, 21.824], [6.907, 3.473, 18.072], [8.837, 0.417, 22.309], [7.094, 2.147, 19.705], [5.34, 5.665, 22.32], [7.089, 3.076, 23.412], [9.14, 8.43, 19.564], [3.879, 8.57, 17.967], [1.83, 3.194, 20.076], [5.372, -0.597, 18.465], [3.588, 8.332, 23.416], [7.09, 4.552, 22.029], [1.839, 9.479, 23.838], [10.695, 1.951, 19.631], [5.337, 9.479, 23.838], [1.835, 7.037, 23.791], [8.84, 4.225, 23.845], [8.689, -0.468, 18.448], [3.59, 2.03, 19.729], [7.088, 8.331, 23.418], [8.64, 9.888, 16.416], [1.838, 5.666, 22.321], [7.089, 9.799, 22.024], [3.586, 7.077, 21.835], [8.774, 5.944, 20.179], [1.43, 7.835, 17.04], [4.623, 4.973, 16.172], [7.159, 9.867, 14.098], [0.963, 0.247, 14.011], [9.24, 4.124, 16.436], [10.467, 0.472, 18.247], [7.202, 0.966, 15.745], [10.305, 1.779, 14.993], [7.56, 9.836, 11.15], [7.605, 6.805, 14.346], [3.536, 5.986, 18.321], [0.702, 3.092, 17.857], [8.593, 4.676, 18.2], [5.474, -0.2, 16.39], [5.524, 9.825, 12.807], [3.444, 6.972, 16.265], [9.778, 8.352, 11.503], [1.896, 9.882, 18.032], [8.332, 3.894, 10.656], [3.91, 0.938, 15.782], [1.781, 8.364, 19.745], [5.396, 2.518, 15.512]]}, "run_times": ["melt and quench of 2 cells with the learned potential PET-MAD, 64 runs (166 atoms): 2,068 to 4,930 s each on 4 vCPUs (AMD EPYC, Intel Xeon).", "r²SCAN relaxation in VASP, 128 runs (166 atoms): 1,004 to 11,550 s each on 16 vCPUs (AMD EPYC, Intel Xeon).", "HSE06 single point in VASP, 4 runs (166 atoms): 1,607 to 2,056 s each on 16 vCPUs (AMD EPYC, Intel Xeon)."]}